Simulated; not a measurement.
{"formula": "MgCd2S3", "space_group": "Imm2", "property": "point defect", "of": {"defect": "V on Mg's site"}, "method": {"name": "HSE06 supercell at one k-point, with the atoms held where r²SCAN left them after a search in PBEsol, and corrected for its size", "program": "VASP 6.6.1, with our DFT code for the band gap and the permittivities, and pydefect 0.10.1 for the correction", "known_error": "Twelve levels of V to Ni in five semiconductors, none an oxide or halide, lay 0.2 eV too near the valence band on average and up to 0.75."}, "notes": ["Charges from +3 to −1 were calculated, in a supercell of 48 atoms whose images lie 10.1 Å apart. There, at one mean-value k-point, away from Γ, VASP relaxed 23 defect structures with PBEsol, and then, with r²SCAN, the best at each charge that the defect held. A relaxation stops, often at its first step in the second functional, once it is predicted to gain under 4 meV more in the first or 8 meV in the second, and that gain is counted. One that runs out of steps may have up to 50 meV left. The size correction (after Kumagai and Oba) uses a static permittivity of 7.9 to 8.0 by axis.", "VASP then ran HSE06 on four of the defect's structures and on the perfect cell, with the atoms held. Those are the states that were stable in r²SCAN or might become so, with any other spin that lay lowest in PBEsol but that neither of the two could hold, and the hybrid hasn't tested any other charge. The valence-band top is the perfect cell's highest level, moved by r²SCAN's step from its k-point to the true top, and the gap of 2.8 eV is HSE06's by our DFT code.", "Where V has a partly filled d or f shell, its levels are less sure, since its structures and spins come from semilocal functionals, and a hybrid too can misplace such a shell.", "Only the nearest neighbours are listed, so longer bonds may be left out.", "The remaining notes are on the crystal's structure and ground state.", "The gap in r²SCAN is typically 20 to 30% too narrow, by our tests."], "caution": "Some of these results are doubtful; see the notes after them.", "values": {"host_band_gap_eV": 2.78, "stable_charges": [1, 0], "transition_levels": [{"charges": "+1/0", "above_valence_band_eV": 1.94, "below_conduction_band_eV": 0.84}]}, "structure": {"cell": {"a": 4.107, "b": 12.308, "c": 5.796}, "sites": [["Mg", "2a", 0, 0, 0], ["Cd", "4d", 0, 0.3347, 0.0031], ["S", "2b", 0, 0.5, 0.2676], ["S", "4d", 0, 0.162, 0.2444]], "relaxed_in": "r²SCAN", "starting_structure": "a calculated one from the Alexandria database"}, "ground_state": {"method": "r²SCAN", "program": "our DFT code", "energy_above_hull_meV_per_atom": 12, "magnetic_order": "none"}, "notes_on_the_results": {"notes": ["As the Fermi level rises through the gap, the defect's charge goes from +1 to 0. (+1/0) lies 1.94 eV above the valence-band top and 0.84 eV below the conduction-band bottom. No negative state was found to be stable in the gap.", "Counting from the valence-band top, the study from r²SCAN's energies, in the same gap, has (+2/+1) at 0.30 eV; (+1/0) at 2.11 eV.", "At a charge of +1, with two unpaired electrons and 93% of the atoms' spin on one V, it has 4 S at 2.35 Å, where Mg had 4 S at 2.45 Å. At a charge of 0, with three unpaired electrons and 95% of the atoms' spin on one V, it has 4 S at 2.43 Å, where Mg had 4 S at 2.45 Å.", "HSE06 often makes so wide a gap too narrow, by a few tenths of an eV or, in the widest, by over 2 eV, so levels may lie further from one edge or both than is given, and one just inside the true gap may be missed.", "Another form of this crystal is 5 meV per atom lower, so this one may be unstable to a distortion that this supercell can't hold."]}, "run_times": {"this_property": ["Our DFT code, r²SCAN single point (6 atoms, 64 k-points): 7 s on 4 vCPUs (AMD EPYC).", "Our DFT code, HSE06 single point (6 atoms, 72 k-points): 27 s on 16 vCPUs (AMD EPYC).", "Our DFT code, r²SCAN single point with band energies (6 atoms, 135 k-points, bands at 4 k-points): 7 s on 4 vCPUs (AMD EPYC).", "Our DFT code, r²SCAN DFPT Γ-point phonons, permittivity and Born charges with their ground state (6 atoms, 120 k-points, further k-points of its own for the field's response): 30 s on 16 vCPUs (AMD EPYC).", "pydefect, finite-size charge corrections, 26 runs: 2 to 4 s each on 4 vCPUs (AMD EPYC), summing to 62 s.", "Its runs, timed or not, include those on the perfect crystal, and the semilocal search for the defect's structures."]}}